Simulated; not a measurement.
{"film": "amorphous In₂O₃", "defect": "an oxygen vacancy", "method": "Plane-wave PAW DFT in VASP 6.6.1, with the potentials In_d, Ga_d_GW, Zn, O and H, at 450 eV, in a periodic amorphous cell of about 72 metal atoms, made self-consistent at the one k-point (¼, ¼, ¼). Each run begins with a rough one in PBEsol, which in a charged cell gives a BRMIX warning, as it starts from neutral atoms. Every run is a single point at a structure that r²SCAN relaxed in our DFT code, in a cell that a learned potential had quenched. A defect's structure is a minimum from a search about one site. It needn't be the lowest there, nor its charge the stable one. The cell has one defect for about 100 O, and a uniform background cancels any charge. Its O are matched to the perfect film's by the least movement, which also names any vacant site, and a distance from the defect is from the nearest of that site and its H. The O K edge is the absorption of X-rays by one O's 1s electron, in the dipole approximation, as the mean of three polarisations. The cell is made self-consistent, without spin, with a whole 1s electron or half of one taken from that O and from the cell, in the meta-GGA r²SCAN or LAK. With that density held, the empty levels are found at four special k-points. A line's energy is its level, plus the cost in total energy of the whole hole in the same functional, plus one constant for each method, which puts crystalline ZnO's highest peak at 537.6 eV, the median of seven published spectra, which span 1.1 eV. Lines are Gaussians, 1 eV wide at half height, and there are no vibrations or excitations of a second electron. Everything is for 528 to 548 eV. The edge is where the cross-section first reaches 0.25 Mb, the mean energy is weighted by it, and a peak is a maximum that stands out by 3% of the highest. An initial-state shift is the depth of r²SCAN's 1s level with no hole, less the mean in the perfect cell. For that, the levels of the half of the atoms that lie furthest from the defect are aligned with the perfect cell's. The O is the hydroxyl's, or at a vacancy the one within 4 Å whose level the vacancy changes most, up or down. It's compared with the O at the same site of the perfect film. A film's spectrum would be the mean over all its O. The initial-state shifts aren't corrected for the charged defect's periodic images or background. In, Ga and Zn count as bonded to O within 2.65, 2.35 and 2.5 Å, and to H within 2.45, 2.2 and 2.25, and H to O within 1.3.", "film's_making": "The film is modelled by 7 cubic, periodic and stoichiometric cells of 180 atoms, with no surface and no hydrogen of their own. A learned potential cooled each from a melt, at 30 K/ps from 1,900 to 700 K, at no pressure. Most compositions were cooled more slowly, but those like this one then tend to crystallise. 5 more of this film's cells were dropped for beginning to crystallise. r²SCAN relaxed the cells to zero pressure, though a cube keeps a shear stress of about 1 GPa, and aged them: it put a vacancy (neutral, and +2) or a proton at each O, or a hydride beside each metal atom, relaxed, undid that and relaxed again, and kept any form that was over 0.04 eV lower with no O–O or metal–metal bond. A wider search can still find lower ones. A sputtered or ALD film isn't made so, and its structure may differ.", "known_errors": "At three sites in r²SCAN with a whole hole, a 3×3×3 mesh in place of the four k-points changed the cross-section by 1% on average, and moved the edge and peaks by at most 0.1 eV, though a faint peak can come or go. No larger cell was tried, and no second code has repeated a spectrum.", "lab_check": "Six measured peaks of crystalline β-Ga₂O₃, In₂O₃ and Mg(OH)₂ were compared with our nearest ones. On the scale that we had fixed beforehand, from the highest peaks of ZnO and MgO, r²SCAN's with a whole hole were 1.0 eV off on average, or 30% of the peaks' spacing, which misses our bar of 15%. That matched different peaks of MgO, so after seeing the spectra we set the scale here on ZnO alone. On it the miss is 0.5 eV (15%) with a whole hole in either functional, which is no fresh test. Half a hole does as well on the oxides, but gives no separate first peak in the hydroxide. The heights weren't checked, and we found no measured spectrum of a film like these or of a defect.", "series": "O K edges: oxygen vacancies in amorphous In₂O₃", "cell": {"name": "cell 6, site 162", "atoms_with_no_defect": "In72 O108", "side_Å": 13.45, "film's_density_g/cm³": 6.77}, "charge": "+2", "metals_about_the_vacant_site_in_the_perfect_film": "In3", "atoms_within_4_Å_of_the_defect_or_described_below,_by_their_numbers_in_this_cell,_xyz_in_Å": "the vacant site: 0.00 0.00 0.00; O 134: 0.18 0.18 1.60; In 0: 0.74 -1.75 0.77; In 50: -1.55 1.16 1.03; In 40: 0.82 1.61 -1.63; O 162: -0.78 2.24 -0.58; O 100: -0.32 -2.23 -0.94; In 17: -2.05 -1.28 -1.47; O 122: -0.82 0.10 -2.76; O 112: -2.90 0.26 -0.35; O 130: 2.65 -1.29 -0.57; O 76: 2.61 1.65 -0.52; In 38: 3.22 0.21 0.89; O 109: -0.74 -2.66 2.03; O 88: 2.31 -1.28 2.24; O 158: -2.79 -0.01 2.41; In 35: 1.28 0.17 3.51; O 157: 1.92 0.62 -3.19", "O": "atom 162", "is": "the most changed O within 4 Å", "neighbours_(and_how_many_O_each_metal_has)": "In at 2.01 Å (5 O), In at 2.08 Å (5 O), In at 2.09 Å (5 O)", "from_the_defect_Å": 2.44, "in_the_perfect_film": "In at 2.03 Å (5 O), In at 2.06 Å (6 O), In at 2.12 Å (6 O)", "moved_from_there_Å": 0.24, "initial-state_shift_in_r²SCAN_eV": 0.11, "of_which_the_change_from_the_perfect_film_eV": 0.81, "absorption_in_the_perfect_film": {"cross-section_in_Mb_at_every_0.5_eV_from_528_eV": {"r²SCAN, whole hole": "0.00 0.00 0.00 0.02 0.05 0.10 0.22 0.39 0.53 0.64 0.72 0.68 0.64 0.69 0.75 0.72 0.62 0.58 0.61 0.60 0.59 0.62 0.65 0.64 0.57 0.53 0.57 0.54 0.42 0.38 0.37 0.36 0.35 0.35 0.34 0.34 0.35 0.34 0.34 0.33 0.31", "r²SCAN, half a hole": "0.00 0.00 0.02 0.04 0.08 0.16 0.28 0.39 0.50 0.61 0.70 0.71 0.71 0.79 0.86 0.82 0.73 0.72 0.74 0.71 0.69 0.71 0.72 0.72 0.70 0.73 0.76 0.64 0.54 0.49 0.45 0.43 0.42 0.41 0.40 0.40 0.39 0.40 0.37 0.34 0.34", "LAK, whole hole": "0.00 0.00 0.00 0.02 0.05 0.11 0.24 0.40 0.53 0.64 0.71 0.69 0.70 0.78 0.77 0.64 0.53 0.53 0.57 0.56 0.56 0.60 0.63 0.61 0.55 0.50 0.53 0.52 0.43 0.39 0.37 0.35 0.35 0.34 0.32 0.33 0.34 0.33 0.33 0.32 0.31"}, "peaks_in_eV_(and_Mb)": {"r²SCAN, whole hole": "533.1 (0.72), 535.1 (0.76), 537.1 (0.61), 539.2 (0.65), 541.1 (0.58)", "r²SCAN, half a hole": "535.1 (0.86), 536.9 (0.74), 539.1 (0.73), 540.8 (0.77)", "LAK, whole hole": "533.1 (0.71), 534.7 (0.80), 539.1 (0.63), 541.2 (0.54)"}, "edge_eV": {"r²SCAN, whole hole": 531.08, "r²SCAN, half a hole": 530.9, "LAK, whole hole": 531.04}, "mean_energy_eV": {"r²SCAN, whole hole": 538.41, "r²SCAN, half a hole": 538.53, "LAK, whole hole": 538.34}}, "absorption_with_the_defect": {"cross-section_in_Mb_at_every_0.5_eV_from_528_eV": {"r²SCAN, whole hole": "0.00 0.00 0.00 0.01 0.04 0.10 0.22 0.43 0.70 0.77 0.73 0.66 0.57 0.57 0.63 0.69 0.75 0.70 0.64 0.61 0.61 0.62 0.60 0.59 0.57 0.55 0.57 0.58 0.49 0.37 0.32 0.30 0.27 0.28 0.31 0.33 0.32 0.31 0.30 0.31 0.33", "r²SCAN, half a hole": "0.00 0.00 0.00 0.02 0.07 0.14 0.26 0.48 0.67 0.76 0.76 0.68 0.62 0.65 0.73 0.82 0.84 0.81 0.78 0.75 0.74 0.72 0.74 0.74 0.68 0.67 0.76 0.75 0.59 0.48 0.41 0.35 0.33 0.35 0.38 0.38 0.36 0.33 0.34 0.36 0.35", "LAK, whole hole": "0.00 0.00 0.00 0.01 0.05 0.12 0.24 0.46 0.69 0.73 0.69 0.63 0.57 0.61 0.70 0.75 0.72 0.63 0.58 0.56 0.58 0.60 0.59 0.57 0.54 0.52 0.53 0.54 0.47 0.37 0.32 0.30 0.27 0.28 0.31 0.31 0.30 0.30 0.29 0.31 0.32"}, "peaks_in_eV_(and_Mb)": {"r²SCAN, whole hole": "532.4 (0.77), 536.0 (0.75), 541.3 (0.58), 545.5 (0.33)", "r²SCAN, half a hole": "532.8 (0.77), 535.8 (0.85), 539.2 (0.75), 541.2 (0.78), 545.3 (0.39)", "LAK, whole hole": "532.3 (0.74), 535.6 (0.75), 538.5 (0.60)"}, "edge_eV": {"r²SCAN, whole hole": 531.1, "r²SCAN, half a hole": 530.96, "LAK, whole hole": 531.04}, "mean_energy_eV": {"r²SCAN, whole hole": 538.22, "r²SCAN, half a hole": 538.37, "LAK, whole hole": 538.14}}, "change_from_the_perfect_film_eV": {"edge": {"r²SCAN, whole hole": 0.02, "r²SCAN, half a hole": 0.06, "LAK, whole hole": 0.0}, "mean energy": {"r²SCAN, whole hole": -0.2, "r²SCAN, half a hole": -0.16, "LAK, whole hole": -0.2}}, "run_times": ["r²SCAN ground state, with core levels and field gradients, in VASP, 2 runs (179 to 180 atoms): 550 to 808 s each on 16 vCPUs (AMD EPYC).", "r²SCAN single point with a core hole, and its absorption at that density, in VASP, 2 runs (179 to 180 atoms): 1,689 to 2,976 s each on 16 vCPUs (AMD EPYC, Intel Xeon).", "r²SCAN single point with half a core hole, and its absorption at that density, in VASP, 2 runs (179 to 180 atoms): 1,936 to 2,283 s each on 16 vCPUs (AMD EPYC, Intel Xeon).", "LAK single point with a core hole, and its absorption at that density, in VASP, 2 runs (179 to 180 atoms): 2,117 to 2,269 s each on 16 vCPUs (Intel Xeon).", "LAK ground state, with core levels and field gradients, in VASP, 2 runs (179 to 180 atoms): 742 to 957 s each on 16 vCPUs (AMD EPYC)."]}